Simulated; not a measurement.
{"series": "Reduction of V(V) with 1 × L, at a net charge of −2, to V(IV), with a proton for each electron", "what_changes": "the ligand L", "about": "These values are gathered from the members' own records, and the series may have further members that aren't given here. A pair of members is compared in the methods that have both. The methods disagree on it if two put it in opposite orders, each by more than any stated margin, and it's otherwise too close to tell if one is within that margin. Signs are counted likewise. A percentage is null where the mean size is within the margin. Agreement between methods doesn't show that they're right.", "quantities": [{"quantity": "standard potential against the hydrogen electrode, in V, with 12 outer waters", "methods_and_checks": ["Single points in def2-TZVPD and SMD water, with any CCSD(T) in a local approximation (DLPNO) and near its basis limit, on B3LYP-D4's structures and vibrations of the lowest forms that a learned potential proposed, at 25 °C. Any CCSD(T) has ωB97M-V's outer waters. All methods share their arrangements, which scatter by about 6 kJ/mol a solute, so small differences between members may be chance. Against 76 potentials that were measured, or follow from measured constants, ωB97M-V's values with 12 outer waters were 0.20 V off on average (34% of their mean size), with a mean error of +0.12. The other methods' average misses were: PBE0-D3(BJ) 0.19, r²SCAN-D4 0.31, CCSD(T) 0.08 (on 12). Between like-charged cases that differ only in the ion or the ligand, the 104 changes were off by 35% of their measured mean size, and 96% of the 83 of 0.2 V or more had the right sign. Within one oxidation state, the 46 changes were off by 14% of their measured mean size, and 100% of the 35 of 0.2 V or more had the right sign. The check of ωB97M-V, whose marks were 0.3 V, 50% and 85%, was passed."], "members": [{"member": "chloride", "note": "[VO₃Cl]²⁻ + H₂O + H⁺ + e⁻ ⇌ [VOCl(OH)₃]²⁻.", "ωB97M-V": 0.7, "PBE0-D3(BJ)": 0.47, "r²SCAN-D4": -0.05}, {"member": "fluoride", "note": "[VO₃F]²⁻ + H₂O + H⁺ + e⁻ ⇌ [VOF(OH)₃]²⁻.", "ωB97M-V": 0.67, "PBE0-D3(BJ)": 0.4, "r²SCAN-D4": -0.04}], "agreement": {"margin": 0.05, "all methods": {"on_each_member's_sign": {"agree": 0, "disagree": 0, "too_close_to_tell": 2}, "on_each_pair's_order": {"agree": 0, "disagree": 0, "too_close_to_tell": 1}}, "PBE0-D3(BJ) against ωB97M-V": {"on_each_member's_sign": {"agree": 2, "disagree": 0}, "on_each_pair's_order": {"agree": 0, "disagree": 0, "too_close_to_tell": 1}, "mean_difference": -0.25, "mean_absolute_difference_as_percent_of_the_mean_size": 36.5, "mean_absolute_difference_in_changes_between_members_as_percent_of_their_mean_size": null}, "r²SCAN-D4 against ωB97M-V": {"on_each_member's_sign": {"agree": 0, "disagree": 0, "too_close_to_tell": 2}, "on_each_pair's_order": {"agree": 0, "disagree": 0, "too_close_to_tell": 1}, "mean_difference": -0.73, "mean_absolute_difference_as_percent_of_the_mean_size": 106.6, "mean_absolute_difference_in_changes_between_members_as_percent_of_their_mean_size": null}}}, {"quantity": "standard potential against the hydrogen electrode, in V, with no outer waters", "methods_and_checks": ["Single points in def2-TZVPD and SMD water, with any CCSD(T) in a local approximation (DLPNO) and near its basis limit, on B3LYP-D4's structures and vibrations of the lowest forms that a learned potential proposed, at 25 °C. Each species' form was chosen by ωB97M-V, allowing for outer waters, and so needn't be its lowest without them, or in another method. Against 76 potentials that were measured, or follow from measured constants, ωB97M-V's values with no outer waters were 0.47 V off on average (83% of their mean size), with a mean error of +0.43. The other methods' average misses were: PBE0-D3(BJ) 0.36, r²SCAN-D4 0.27, LC-ωPBE-D3(BJ) 0.44, CCSD(T) 0.29 (on 12). Between like-charged cases that differ only in the ion or the ligand, the 104 changes were off by 29% of their measured mean size, and 99% of the 83 of 0.2 V or more had the right sign. Within one oxidation state, the 46 changes were off by 18% of their measured mean size, and 100% of the 35 of 0.2 V or more had the right sign. The check of ωB97M-V, whose marks were 0.3 V, 50% and 85%, was missed."], "members": [{"member": "chloride", "note": "[VO₃Cl]²⁻ + H₂O + H⁺ + e⁻ ⇌ [VOCl(OH)₃]²⁻.", "ωB97M-V": 0.63, "PBE0-D3(BJ)": 0.42, "r²SCAN-D4": -0.05, "LC-ωPBE-D3(BJ)": 0.58}, {"member": "fluoride", "note": "[VO₃F]²⁻ + H₂O + H⁺ + e⁻ ⇌ [VOF(OH)₃]²⁻.", "ωB97M-V": 0.52, "PBE0-D3(BJ)": 0.29, "r²SCAN-D4": -0.17, "LC-ωPBE-D3(BJ)": 0.46}], "agreement": {"margin": 0.05, "all methods": {"on_each_member's_sign": {"agree": 0, "disagree": 1, "too_close_to_tell": 1}, "on_each_pair's_order": {"agree": 1, "disagree": 0}}, "PBE0-D3(BJ) against ωB97M-V": {"on_each_member's_sign": {"agree": 2, "disagree": 0}, "on_each_pair's_order": {"agree": 1, "disagree": 0}, "mean_difference": -0.22, "mean_absolute_difference_as_percent_of_the_mean_size": 38.3, "mean_absolute_difference_in_changes_between_members_as_percent_of_their_mean_size": 18.2}, "r²SCAN-D4 against ωB97M-V": {"on_each_member's_sign": {"agree": 0, "disagree": 1, "too_close_to_tell": 1}, "on_each_pair's_order": {"agree": 1, "disagree": 0}, "mean_difference": -0.685, "mean_absolute_difference_as_percent_of_the_mean_size": 119.1, "mean_absolute_difference_in_changes_between_members_as_percent_of_their_mean_size": 9.1}, "LC-ωPBE-D3(BJ) against ωB97M-V": {"on_each_member's_sign": {"agree": 2, "disagree": 0}, "on_each_pair's_order": {"agree": 1, "disagree": 0}, "mean_difference": -0.055, "mean_absolute_difference_as_percent_of_the_mean_size": 9.6, "mean_absolute_difference_in_changes_between_members_as_percent_of_their_mean_size": 9.1}}}]}